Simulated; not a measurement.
{"series": "the O vacancy in a stack of Al₂O₃ on 4H-SiC(0001), by its depth at interface 1, the Si face, (0001), of 4H-SiC under Al₂O₃", "what_changes": "its depth, and with it the local bonds and strain, and the potential of any built-in field, which in a glass is an accident of this small cell", "about": "These values are gathered from the members' own records, and the series may have further members that aren't given here. A pair of members is compared in the methods that have both. The methods disagree on it if two put it in opposite orders, each by more than any stated margin, and it's otherwise too close to tell if one is within that margin. Signs are counted likewise. A percentage is null where the mean size is within the margin. Agreement between methods doesn't show that they're right.", "quantities": [{"quantity": "the level +2/+1, in eV over the valence edge of 4H-SiC"}, {"quantity": "the level +2/0, in eV over the valence edge of 4H-SiC"}, {"quantity": "the level +1/0, in eV over the valence edge of 4H-SiC"}, {"quantity": "the formation energy of charge +2, in eV, with atoms exchanged with their elements and the Fermi level at the valence edge of 4H-SiC"}, {"quantity": "the formation energy of charge +1, in eV, with atoms exchanged with their elements and the Fermi level at the valence edge of 4H-SiC"}, {"quantity": "the formation energy of charge 0, in eV, with atoms exchanged with their elements", "methods_and_checks": ["Plane-wave PAW DFT, with waves that fade out about a cutoff of 510 eV and end at 561, the one k-point (¼, ¼, ¼) and 0.01 eV of Gaussian smearing. The meta-GGA r²SCAN and the screened hybrid HSE06 each relaxed all the atoms, at a fixed lattice. Each cell is a periodic stack of 200 to 350 atoms or so, and a charge's images are corrected for in a model of layered dielectrics. Each charge has the lowest form that a search found near that site with the charge kept at the defect. Where a level lies outside the stack's gap, one of its charges is only metastable, and may lie several eV over a form that gives its carrier to the bands. A layer's band edges are calculated apart, in the same functional on a k-mesh, and lined up by the potential at its inner atoms. They are the bulk material's, and lack a thin layer's confinement, though a monolayer's are those of the lone sheet. A crystal's have r²SCAN's shift from spin–orbit coupling, which nothing else has, and a glass's lie in the tails of its bands. Against 10 measured levels of dangling bonds at Si and SiC under SiO₂, HSE06 was 0.58 eV off on average (28% of the gap). That failed our check, as it did no better between like cases than predicting no change. On Si its +1/0 levels were on average 0.31 eV too low (28%), and its 0/−1 levels 0.13 eV too high (12%). On SiC those of a C adatom over a second-layer C, which may not be the measured centre, were 2.01 eV too high (62%). On the hollow site, which was tried afterwards, its +1/0 level was 0.43 eV too low (13%), and its 0/−1 level 0.92 eV too high (28%). Against 46 measured levels of main-group defects in bulk crystals, placed in the middle of such stacks' channels, HSE06 gave a value for 43, and was 0.13 eV off on average (7% of the gap). That missed our marks, but beat predicting no change between like cases. Against 24 measured levels of transition metals placed likewise, HSE06 was 0.18 eV off on average (13% of the gap). That passed our check. Against 9 measured levels in insulators, which are less surely assigned, HSE06 gave a value for 7, and was 0.54 eV off on average (8% of the insulator's calculated gap), mostly too low. That missed our marks, but beat predicting no change between like cases. Against 36 measured valence offsets at insulators, HSE06 was 0.73 eV off on average (36% of their size), mostly too low. That missed our marks, but beat predicting no change between like cases. HSE06's isotropic hyperfine couplings were a median of 22% from 9 measured ones. That missed our marks, but beat predicting no change between like cases. On Al₂O₃ on 4H-SiC(0001): The disorder of so small a cell leaves a built-in field of about 0.9 V/nm in the film, in HSE06, which shifts its levels with depth. No vacancy was annealed. An ionic glass can close up around an ionised one, so charge +2 may reach lower forms, which would raise its levels. In two bulk cells of amorphous IGZO, anneals gained 0.5 to 0.9 eV, though much of that may have been the glass's own ageing."], "members": [{"member": "0.8 Å into the amorphous Al₂O₃ from interface 1, the Si face, (0001), of 4H-SiC under Al₂O₃ (at O156, which was bonded to one Al and one Si)", "note": "In HSE06 these atoms have left their sites in the clean stack, by up to 1.7 Å: in charge 0, Al197. The energies and levels of such a charge include that rearrangement.", "HSE06": 5.49, "HISS": 5.81, "r²SCAN": 5.77}, {"member": "2.9 Å into the amorphous Al₂O₃ from interface 1, the Si face, (0001), of 4H-SiC under Al₂O₃ (at O278, which was bonded to three Al)", "note": "In HSE06 these atoms have left their sites in the clean stack, by up to 1.7 Å: in charge +2, Al197. The energies and levels of such a charge include that rearrangement. In HSE06's charge +2 the stack has rebonded well beyond the defect, and an atom over 5 Å away has moved by over 1 Å. Its energy and levels include that rearrangement. A cell of twice the area moves HSE06's energy of charge +2 by +0.45 eV, so the values aren't converged to better than that.", "HSE06": 6.12, "HISS": 6.64, "r²SCAN": 6.44}, {"member": "3.4 Å into the amorphous Al₂O₃ from interface 1, the Si face, (0001), of 4H-SiC under Al₂O₃ (at O211, which was bonded to three Al)", "note": "In HSE06 these atoms have left their sites in the clean stack, by up to 1.5 Å: in charge +2 and +1, Al200 and Al243. The energies and levels of such a charge include that rearrangement. In HSE06's charge +2 and +1 the stack has rebonded well beyond the defect, and an atom over 5 Å away has moved by over 1 Å. Its energy and levels include that rearrangement. In HSE06's charge +2 and +1 the atoms that have moved or rebonded reach nearly or right across the cell, so that form may need its own periodic images. ", "HSE06": 6.75, "HISS": 7.25, "r²SCAN": 7.03}, {"member": "4.8 Å into the amorphous Al₂O₃ from interface 1, the Si face, (0001), of 4H-SiC under Al₂O₃ (at O182, which was bonded to four Al)", "HSE06": 6.61, "HISS": 7.15, "r²SCAN": 6.89}, {"member": "5.4 Å into the amorphous Al₂O₃ from interface 1, the Si face, (0001), of 4H-SiC under Al₂O₃ (at O271, which was bonded to three Al)", "note": "In charge +2 the atoms ended in different forms in HSE06 and r²SCAN, so part of their difference is one of structure. In HSE06's charge +2 the stack has rebonded well beyond the defect, and an atom over 5 Å away has moved by over 1 Å. Its energy and levels include that rearrangement.", "HSE06": 6.69, "HISS": 7.2, "r²SCAN": 6.97}, {"member": "5.9 Å into the amorphous Al₂O₃ from interface 1, the Si face, (0001), of 4H-SiC under Al₂O₃ (at O284, which was bonded to three Al)", "note": "In HSE06 these atoms have left their sites in the clean stack, by up to 2.5 Å: in charge +2, Al177; in charge +1 and 0, Al177 and Al228. The energies and levels of such a charge include that rearrangement. In charge +1 the atoms ended in different forms in HSE06 and r²SCAN, so part of their difference is one of structure. A cell of twice the area moves HSE06's energy of charge +2 by +0.24 eV, so the values aren't converged to better than that. In a cell of twice the area, charge +2 relaxed to other bonds, which is part of its change there. In HSE06's charge +1 and 0 the atoms that have moved or rebonded reach nearly or right across the cell, so that form may need its own periodic images. ", "HSE06": 5.43, "HISS": 5.9, "r²SCAN": 5.73}], "agreement": {"margin": 0.05, "all methods": {"on_each_member's_sign": {"agree": 6, "disagree": 0}, "on_each_pair's_order": {"agree": 12, "disagree": 1, "too_close_to_tell": 2}}, "HISS against HSE06": {"on_each_member's_sign": {"agree": 6, "disagree": 0}, "on_each_pair's_order": {"agree": 12, "disagree": 1, "too_close_to_tell": 2}, "mean_difference": 0.477, "mean_absolute_difference_as_percent_of_the_mean_size": 7.7, "mean_absolute_difference_in_changes_between_members_as_percent_of_their_mean_size": 11.8}, "r²SCAN against HSE06": {"on_each_member's_sign": {"agree": 6, "disagree": 0}, "on_each_pair's_order": {"agree": 14, "disagree": 0, "too_close_to_tell": 1}, "mean_difference": 0.29, "mean_absolute_difference_as_percent_of_the_mean_size": 4.7, "mean_absolute_difference_in_changes_between_members_as_percent_of_their_mean_size": 2.4}}}]}